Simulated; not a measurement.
{"formula": "Ba2GeSbAs", "space_group": "P2_1/m", "property": "plasma frequency and Fermi velocity", "method": {"name": "r²SCAN+rVV10", "program": "The DFT code and BoltzTraP2 26.3.1", "known_error": "In our tests on 28 metals, its plasma frequencies missed the measured ones by 13% in the median and were mostly too high, most of all in the magnets Fe and FeSn, at 1.7 and 2.6 times the measured."}, "notes": ["BoltzTraP2 interpolated the bands from 413 irreducible k-points. The sums over the Fermi surface are at 300 K, without spin–orbit coupling. The plasma frequency is Drude's, unscreened. All electrons are taken to have one mean free path λ, which isn't calculated. Correlations that make electrons heavier are left out."], "caution": "Some of these results are doubtful; see the notes after them.", "structure": {"cell": {"a": 7.789, "b": 4.657, "c": 10.155, "beta": 105.03}, "sites": [["Ba", "2e", 0.2368, 0.25, 0.4147], ["Ba", "2e", 0.241, 0.25, 0.9754], ["Ge", "2e", 0.5354, 0.25, 0.8016], ["Sb", "2e", 0.6519, 0.25, 0.3059], ["As", "2e", 0.8433, 0.25, 0.8055]], "relaxed_in": "r²SCAN+rVV10", "starting_structure": "a calculated one from the Alexandria database"}, "values": {"plasma_frequency_eV": 0.99, "rms_fermi_velocity_1e5_m_per_s": 3.53, "resistivity_times_mean_free_path_1e-16_ohm_m2": 183, "lowest_plasma_frequency_eV": 0.65, "highest_plasma_frequency_eV": 1.4, "resistivity_times_mean_free_path_along_best_axis_1e-16_ohm_m2": 102, "resistivity_times_mean_free_path_along_worst_axis_1e-16_ohm_m2": 372}, "ground_state": {"method": "r²SCAN+rVV10", "program": "dft", "energy_above_hull_meV_per_atom": 70, "magnetic_order": "none"}, "notes_on_the_results": {"notes": ["The plasma frequency is 1.40 eV along b, 0.77 at 2° from c and 0.65 at 2° from the normal to the bc plane, with a root mean square of 0.99. On their own k-mesh, these sums have 0.11 states per eV and atom at the Fermi level.", "The resistivity times λ is 102 × 10⁻¹⁶ Ω m² along b, 256 at 3° from the normal to the ab plane and 372 at 3° from a, with a harmonic mean of 183.", "In this method it has few carriers, whose number rests on a slight overlap of the bands, so these figures are only rough.", "The remaining notes are on the crystal's structure and ground state.", "Started from a learned potential's guess instead, DFT relaxes the crystal into another form, with space group P2_1/m and 34.49 Å³ per atom, which is 13 meV per atom lower, and which the energy above the hull doesn't count."]}, "run_times": {"this_property": ["r²SCAN+rVV10 single point with band energies, 5 runs (10 atoms, 120 k-points): from 12 s (bands at 63 k-points) to 34 s (bands at 320 k-points) on 16 vCPUs (AMD EPYC), summing to 2.1 min.", "BoltzTraP2, band interpolation and Boltzmann transport, 3 runs (10 atoms, 4 bands): from 2 s (63 irreducible k-points) to 2 s (413 irreducible k-points) on 4 vCPUs (AMD EPYC), summing to 6 s.", "Together these used 35 vCPU-minutes."]}}